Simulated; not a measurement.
{"film": "amorphous In–Ga–Zn oxide (In:Ga:Zn = 2:1:1)", "defect": "an added water molecule", "series": "Water molecules in amorphous In–Ga–Zn oxide (In:Ga:Zn = 2:1:1), from site to site", "method": "Plane-wave PAW DFT in our DFT code, at the one k-point (¼, ¼, ¼) and at the film's own fixed lattice. r²SCAN found the structures, with the middle of a smooth cutoff at 330 eV in the searches and then at 540 eV. HSE06, DD-PBE0 and HISS are single points at those structures, at 510 eV. DD-PBE0 has 1/ε∞ = 0.267 of exact exchange, by the film's calculated ε∞, and HISS is a double range-separated hybrid. An even number of electrons was relaxed without spin, and then tested for a lower magnetic state in r²SCAN, but not in the hybrids. \"HSE06, relaxed\" is no single point, but has each structure converged again in HSE06. At each charge DFT relaxed starting structures about the site. Where a first round of those gave a form of the wanted sort, with an even number of electrons, a learned potential proposed more. The lowest form of that sort was taken, which needn't be the lowest in the cell. Where hops were searched, it then settled, step by step, into any lower minimum that it reaches with its charge kept, either over less than 0.2 eV or, if that minimum is no hop away, by a way no higher than its lowest hop. The film wasn't annealed about it. Only the neutral molecule was searched, whole or split into two hydroxyls. For those, each H in turn was also tried on every O within 6 Å of the chosen one, so they needn't be neighbours. The first starts lay within about 3.5 Å of the chosen O, and were followed wherever they relaxed to. No dispersion correction was added, which would lower a molecule's energy in the film. Its turning and rattling are treated as harmonic vibrations, which is crude in a wide void. A formation energy counts from the free molecule at rest. The edges are from a 2×2×2 mesh through Γ. Electrons that spread over more than a quarter of the atoms are the band's, and give no value. Atoms' charges and spins, lengths and harmonic wavenumbers are r²SCAN's, the last with all but the defect's own atoms held. A free energy adds the ideal gases, those atoms' modes and an O₂'s spin states, less the chosen O's three modes for each O of the film that those atoms include or replace, and no other change in the film's vibrations or edges. To see whether the glass itself had relaxed, each of r²SCAN's forms was undone and relaxed, which can miss a gain. A form one hop away wasn't, and may include one. It's the end of a hop that was recorded, and others may end lower. In, Ga and Zn count as bonded to O, F or N within 2.65, 2.35 and 2.5 Å, and to Cl within 0.35 more. Two anions are bonded within 2.1 Å, or 2.3 with Cl. A metal's count of O leaves out an added O₂. Its bond to O is broken or made if it passes that length by 0.15 Å on both sides. Coordinates are in Å from the middle of the defect's anions, or from the O that has most of a lone hole, as are a form's distances to the chosen site and to other forms. The film's change leaves out any atom that is added or taken out, with its bonds.", "film's_making": "The film is modelled by 8 cubic, periodic and stoichiometric cells of 171 atoms, with no surface and no hydrogen of their own. A learned potential cooled each from a melt, at 10 K/ps from 1,900 to 700 K, at no pressure. r²SCAN relaxed the cells to zero pressure, though a cube keeps a shear stress of about 1 GPa, and aged them: it put a vacancy (neutral, and +2) or a proton at each O, or a hydride beside each metal atom, relaxed, undid that and relaxed again, and kept any form that was over 0.04 eV lower with no O–O or metal–metal bond. A wider search can still find lower ones. A sputtered or ALD film isn't made so, and its structure may differ.", "known_errors": "At 30 sites of ten such defects in three compositions, r²SCAN's search was repeated with up to twice the starts and other random shakes. Of their 55 forms, 51 kept their energy within 0.05 eV. The other four differed by 0.3 to 0.5 eV (20 to 35% of r²SCAN's mean gap), two each way, so a search can miss a lower form. In cells four times as large, relaxed again in r²SCAN at the lower cutoff and with no new search, 55 formation energies moved by 0.13 eV, and 39 levels by 0.12 (root mean squares; both about 9% of that gap). Those of charged added O, of two holes and of two trapped electrons moved by up to 0.5. At the same structures, 16 r²SCAN levels differed in VASP by 0.04 eV, and 47 formation energies by 0.08 (root mean squares; 3 and 6% of that gap).", "lab_check": "No energy or level of this defect in an amorphous film was compared with a measurement, so those and their trends with composition are unchecked. In crystals, the enthalpies of making Zn(OH)₂, GaOOH and In(OH)₃ from their metals' oxides and water vapour were compared with measured ones, at 298 K and with r²SCAN's harmonic modes. HSE06's were 20% off (0.14 eV for each H₂O; a root mean square), within our bar of 0.2 eV, DD-PBE0's 19%, HISS's 18% and r²SCAN's 6%. HSE06's changes between metals were off by 97% of the measured changes (0.2 eV), which misses our bar of 50%, mostly as it binds GaOOH's water too weakly. The other hybrids' were about as far off, and r²SCAN's by 25%.", "cell": {"atoms": "In36 Ga18 Zn18 O99", "side_Å": 13.0, "film's_density_g/cm³": 6.1}, "site": "cell 6, site 132, an O that was chosen beside its cell's widest void", "cell's_gap_eV": {"r²SCAN": 1.04, "HSE06": 2.12, "DD-PBE0": 2.97, "HISS": 3.05, "HSE06, relaxed": 2.19}, "charges": [{"charge": "0", "starting_structures": "175", "it_is": "two hydroxyls", "its_anions": [{"atom": "O", "its_metals_(and_how_many_O_each_has)": "Zn at 1.97 Å (4 O), Zn at 2.04 Å (4 O), Ga at 2.08 Å (5 O)", "Bader_charge_e": -1.29}, {"atom": "O", "its_metals_(and_how_many_O_each_has)": "Zn at 2.01 Å (4 O), In at 2.23 Å (6 O), In at 2.35 Å (6 O)", "Bader_charge_e": -1.27}], "hydrogen": [{"nearest_O_Å": 0.976, "next_O_Å": 2.11, "between_those_O_Å": 2.85, "nearest_O's_metals": "Zn at 2.01 Å (4 O), In at 2.23 Å (6 O), In at 2.35 Å (6 O)", "other_H_Å": 9.265, "Bader_charge_e": 0.6}, {"nearest_O_Å": 0.99, "next_O_Å": 1.63, "between_those_O_Å": 2.47, "nearest_O's_metals": "Zn at 1.97 Å (4 O), Zn at 2.04 Å (4 O), Ga at 2.08 Å (5 O)", "other_H_Å": 9.265, "Bader_charge_e": 0.63}], "from_the_chosen_site_Å": 2.7, "film's_change": {"furthest_move": "O by 1.22 Å", "move_over_0.5_Å": "5 O and 2 Zn", "bonds_broken": "1 Ga–O and 3 Zn–O", "bonds_made": "2 Ga–O and 2 Zn–O"}, "atoms_within_3.5_Å_xyz": "Ga -0.09 -0.78 0.39; O 0.68 0.93 0.47; O -1.38 -0.14 -0.90; O 1.02 -1.94 -0.55; O -1.05 -1.71 1.69; O 1.59 -0.87 2.09; In -0.43 1.21 -2.48; Ga 2.38 0.90 1.29; In -0.23 2.85 0.59; O 1.16 -0.18 -2.95; Ga 0.82 -1.92 -2.40; O 0.38 2.96 -1.45; In -3.15 1.14 -0.46; O -2.22 2.57 0.82", "its_own_atoms'_wavenumbers_cm⁻¹": [3561, 3230, 1099, 999, 847, 692, 437, 418, 411, 351, 336, 250], "formation_energy_eV": {"r²SCAN": -1.06, "HSE06": -0.72, "DD-PBE0": -0.76, "HISS": -0.86, "HSE06, relaxed": -0.71}, "to_add_for_a_free_energy_eV": {"against": "0.01 bar of H₂O"}, "lowest_form_of_the_other_sort": {"it_is": "a whole molecule", "its_anions": [{"atom": "O", "its_metals_(and_how_many_O_each_has)": "In at 2.34 Å (7 O), In at 2.41 Å (6 O)", "Bader_charge_e": -1.25}], "hydrogen": [{"nearest_O_Å": 1.026, "next_O_Å": 1.54, "between_those_O_Å": 2.56, "nearest_O's_metals": "In at 2.34 Å (7 O), In at 2.41 Å (6 O)", "other_H_Å": 1.562, "Bader_charge_e": 0.62}, {"nearest_O_Å": 0.973, "next_O_Å": 2.0, "between_those_O_Å": 2.5, "nearest_O's_metals": "In at 2.34 Å (7 O), In at 2.41 Å (6 O)", "other_H_Å": 1.562, "Bader_charge_e": 0.61}], "from_the_chosen_site_Å": 5.01, "film's_change": {"furthest_move": "O by 0.26 Å"}, "atoms_within_3.5_Å_xyz": "O 0.00 0.00 0.00; H -0.92 -0.20 -0.23; H 0.35 -0.90 0.35; In -0.13 1.40 1.88; In 1.04 -0.46 -2.13; O -1.00 -0.88 -2.12; O 0.94 -2.13 1.07; O -1.27 -0.38 2.26; O 2.00 1.22 1.30; O 2.65 -0.32 -0.77; O -0.37 2.89 0.30; O -2.94 0.53 -0.37; Ga -0.64 -2.18 2.11; In 2.75 -0.85 1.27; O 1.26 1.76 -2.33; Ga -2.40 0.37 -2.11; Zn -0.22 2.83 -1.63; O -2.18 -2.38 1.01; In 2.85 1.81 -0.71", "its_own_atoms'_wavenumbers_cm⁻¹": [3606, 2546, 1683, 1170, 792, 612, 390, 319, 237], "formation_energy_eV": {"r²SCAN": -0.03, "HSE06": 0.36, "DD-PBE0": 0.33, "HISS": 0.26, "HSE06, relaxed": 0.37}, "to_add_for_a_free_energy_eV": {"against": "0.01 bar of H₂O"}}}], "two_hydroxyls_over_the_whole_molecule_eV": {"r²SCAN": -1.03, "HSE06": -1.08, "DD-PBE0": -1.1, "HISS": -1.12, "HSE06, relaxed": -1.08}, "notes": ["At charge 0, the film doesn't go back once the defect is undone, but in r²SCAN stays 0.15 eV over where it began."], "note_on_the_runs": "A run of rough relaxations has up to four, with the time of all and the steps of the longest.", "run_times": ["rough r²SCAN relaxations of a search, in our DFT code, 48 runs (171 to 174 atoms): 316 to 2,321 s each on 4 vCPUs (AMD EPYC, Intel Xeon).", "relaxations with a learned potential, and not DFT (174 atoms): 7 s on one shared H100.", "r²SCAN relaxation and single point, in our DFT code, 4 runs (171 to 174 atoms): 260 to 671 s each on 8 vCPUs (AMD EPYC, Intel Xeon).", "single points in HSE06, DD-PBE0, HISS, with the search for lower states, in our DFT code, 2 runs (174 atoms): 63 s each on one H100.", "HSE06 relaxation and single point, in our DFT code, 2 runs (174 atoms): 31 to 32 s each on one H100.", "r²SCAN force constants by finite differences, in our DFT code, 3 runs (171 to 174 atoms): 355 to 2,165 s each on 8 vCPUs (Intel Xeon).", "the molecule H₂O in each method, with its modes, in our DFT code (3 atoms): 161 s on 8 vCPUs (AMD EPYC).", "rough r²SCAN relaxations of a search, in our DFT code (171 atoms): 40 s on 8 vCPUs (AMD EPYC).", "single points in HSE06, DD-PBE0, HISS, with the search for lower states, in our DFT code (171 atoms): 41 s on one H200.", "HSE06 relaxation and single point, in our DFT code (171 atoms): 22 s on one H200.", "single points in r²SCAN, HSE06, DD-PBE0, HISS, with the search for lower states, in our DFT code (171 atoms): 135 s on one H200.", "single points in HSE06, with the search for lower states, in our DFT code (171 atoms): 36 s on one H200."]}